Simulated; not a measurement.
{"fragment": "MoCl", "formula": "MoCl", "covered_by": "Si*, 16 in the cell, or 14.3 a nm²", "face": "Mo(110)", "about": "Part of a network of reactions for the thermal atomic layer deposition of Mo on itself. The slab was cut from the crystal at rev-vdW-DF2's lattice (a = 3.149 Å), and is 6.7 Å thick, with its lowest 50% of atoms held. In rev-vdW-DF2's tests of this slab with Cl, CO and an adatom, a finer k-mesh than the energies' moved an energy of adsorption by up to 0.03 eV (1.5%), a wider cell (where the site was the same) by 0.02 eV (0.8%), and more held layers by 0.02 eV (0.9%), where the percentages are of those energies' mean size. ", "method": "Plane-wave PAW DFT in our DFT code. rev-vdW-DF2 made the structures and vibrations, from starts that learned potentials proposed, and r²SCAN+rVV10, optB88-vdW and RPBE are single points on those structures. optB88-vdW is close kin to rev-vdW-DF2, so their agreement shows little. RPBE has no dispersion, so it binds large fragments too weakly, to the slab and to each other. A star marks what is adsorbed. Energies are electronic, with no zero-point energy unless they say so. PET-MAD ran with D3 dispersion. The slab is Mo64, with its lowest 32 atoms held, in a cell of 1.12 nm² by 25 Å, with a dipole correction. Its k-mesh is 2×2 shifted for structures and 3×3 for energies, which are extrapolated from a Gaussian smearing of 0.2 eV. Each energy had a search for lower electronic states. rev-vdW-DF2's also tested for a magnet, and the other methods have spin only where it found one. In a bond or a structure the slab's atoms are marked (s) and the layer's (l), and z is from the slab's highest atom under the layer alone. Atoms count as bonded within 1.22 times the sum of their covalent radii plus 0.1 Å, and hollows of different stacking aren't told apart. Wavenumbers are with the slab held still, so by the reduced mass the stretch of a bond to one of its atoms is too low, by up to about half where that atom is much the lighter. The layer is held still too, so the stretch of a heavy atom's bond to one of its light atoms can be several times too low. The layer serves as the surface. Its atoms stay near their places in the lowest arrangement found in which all touch the slab, and none of the slab's moves by over about 1.8 Å. Each energy is taken against that layer alone. Whatever the equation names is added to the whole layer. Whether such a layer would form, or last at a process's temperature, isn't tested here.", "the_layer_alone_in_rev-vdW-DF2": {"copies_by_their_bonds": {"Si to 3 Mo": 9, "Si to 4 Mo": 5, "Si to 2 Mo": 2}, "contacts_of_bonding_length_between_copies": {"Si–Si": 26}}, "known_errors": ["Against 9 binding energies of H, O and small molecules on Ru, Rh and Ir, derived from measurements, the mean absolute error was 0.33 eV (29% of the mean size) in rev-vdW-DF2, 0.49 (43%) in r²SCAN+rVV10, 0.33 (29%) in optB88-vdW and 0.29 (25%) in RPBE. In rev-vdW-DF2, all of them were too strong. RPBE's error is mostly that of NH₃ and two alkanes, which it binds too weakly or not at all. In rev-vdW-DF2, 7 differences between them of over 0.2 eV (0.61 on average) were 25% off, and 100% had the right sign. So rev-vdW-DF2 missed our pass mark (0.2 eV and 25%, with differences under 50% off and 85% right in sign). Trends between faces are barely tested. No measured case had a halogen, a precursor or a large ligand, or was on Mo or a compound.", "In all 26 whole reactions that were checked against tabulated enthalpies (of metal halides, carbonyls and RuO₄), all four methods put the way from the gaseous precursor to the film too far uphill, by a mean 1.6 to 1.9 eV a molecule (47% to 57% of the mean size). Their spread doesn't show this error, and how it's shared among the steps is unknown.", "That check is of clean faces. Among spectators only two values were checked, water's binding among O on Ru and CO's barrier to burning among O on Rh (with 0.44 of a layer, against the measured 0.5), and the mean absolute error was 0.18 eV (20% of the mean size) in rev-vdW-DF2, 0.33 (37%) in r²SCAN+rVV10, 0.18 (21%) in optB88-vdW and 0.27 (30%) in RPBE. These are too few for a pass.", "A lower arrangement may exist. A fragment that is no step's reactant has seldom had such a start.", "Of 161 random states and tops on covered faces, a search twice as long from another seed found one lower by over 0.1 eV for 29 (18%), by 1.12 eV at most, and only a higher one for 25. It found one for 1 of the 2 that had none.", "In 14 random cases with no spin in the narrower cells, VASP's r²SCAN+rVV10 gave the saddles' heights over their two ends within 0.008 eV of this program's on average (1.0% of their mean size), and 0.04 eV at worst."], "search": "The learned potential PET-MAD relaxed 40 starts, and then 16 changes to the lowest. Another learned potential relaxed the lowest again, with more starts. DFT relaxed 5 of the proposed structures.", "reaction": "Mo(solid) + HCl(g) → MoCl* + 0.5 H2(g)", "its_energy_eV": {"covered": {"rev-vdW-DF2": -1.14, "r²SCAN+rVV10": -1.24, "optB88-vdW": -1.13, "RPBE": -0.84, "range": "0.40 eV, 37% of their mean size (0.11 eV without RPBE)", "signs": "agree"}, "clean": {"rev-vdW-DF2": -0.73, "r²SCAN+rVV10": -0.8, "optB88-vdW": -0.87, "RPBE": -0.45}}, "rise_from_the_clean_face_eV": {"rev-vdW-DF2": -0.41, "r²SCAN+rVV10": -0.43, "optB88-vdW": -0.26, "RPBE": -0.39, "range": "0.17 eV, 46% of their mean size (0.17 eV without RPBE)", "signs": "agree"}, "in_rev-vdW-DF2": {"bonded": "Mo to 4 Mo and 5 Si", "bonded_on_the_clean_face": "Mo to 4 Mo; Cl to 1 Mo", "bonds_to_the_slab_Å": {"Mo1–Si(l)": [2.46, 2.49, 2.57, 2.57, 2.75], "Mo1–Mo(s)": [2.76, 3.05, 3.17, 3.41]}, "own_bonds_Å": {"Mo1–Cl2": 2.34}, "bader_charge_e": -0.03, "bader_charges_e": {"Mo1": 0.49, "Cl2": -0.52}, "work_function_eV": {"the_layer_alone": 4.97, "with_it": 5.35}, "wavenumbers_cm-1": "64 83 116 171 203 330", "structure_Å": "Mo1 0.00 0.00 2.29; Cl2 0.15 -0.19 4.61; Mo(s) -0.90 -0.94 -0.15; Mo(s) -1.80 1.66 -0.09; Mo(s) 1.85 -0.94 -0.11; Mo(s) 0.91 1.58 -0.16; Si(l) -2.42 0.38 2.02; Si(l) 1.09 -2.29 1.89; Si(l) -0.25 2.54 2.01; Si(l) -1.67 -2.16 1.96; Si(l) 2.11 1.31 2.18"}, "notes_on_the_results": {"doubts": ["MoCl* moves an atom of the slab or the layer by 1.03 Å, so it doesn't simply lie on the face as that was cut."]}, "run_times": ["a search for a fragment's layers with the learned potential PET-MAD (89 atoms): 1,412 s on 16 vCPUs (AMD EPYC).", "anneals by molecular dynamics, and relaxations with a learned potential, and not DFT (80 atoms): 109 s on one shared H100.", "relaxations with a learned potential, and not DFT, 2 runs (80 to 82 atoms): 2 to 10 s each on one shared H100.", "rev-vdW-DF2 relaxation of a slab in our DFT code, 10 runs (80 to 82 atoms): 53 to 339 s each on 16 vCPUs (AMD EPYC, Intel Xeon).", "rev-vdW-DF2 single point on a slab in our DFT code, with a search for lower electronic states, 5 runs (80 to 82 atoms): 26 to 808 s each on 16 vCPUs (AMD EPYC, Intel Xeon).", "a search for a fragment's poses with the learned potential PET-MAD (82 atoms): 163 s on 16 vCPUs (Intel Xeon).", "r²SCAN+rVV10 single point on a slab in our DFT code, with a search for lower electronic states, 2 runs (80 to 82 atoms): 299 to 474 s each on 16 vCPUs (Intel Xeon).", "optB88-vdW single point on a slab in our DFT code, with a search for lower electronic states, 2 runs (80 to 82 atoms): 47 to 228 s each on 16 vCPUs (AMD EPYC, Intel Xeon).", "RPBE single point on a slab in our DFT code, with a search for lower electronic states, 2 runs (80 to 82 atoms): 74 to 78 s each on 16 vCPUs (AMD EPYC).", "rev-vdW-DF2 force constants of an adsorbate by finite differences in our DFT code (82 atoms): 179 s on 16 vCPUs (AMD EPYC)."]}